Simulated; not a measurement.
{"case": "Cu as an interstitial at the interface of Si₀.₅Ge₀.₅ on Si(110)", "method": "The results below are calculated by density functional theory, and not measured. Each follows the name of its functional. The learned potential PET-MAD relaxed 170 starting structures. From its lowest, the roomiest holes, forms found in other regions and displacements of the best, r²SCAN in our DFT code (PAW, 500 eV, Gaussian smearing of 0.1 eV) relaxed 49 to 0.02 eV/Å on a shifted 3×3 k-mesh, and gave the listed sites' values on 7×7. The cell keeps the clean superlattice's size. HSE06, also in our DFT code, ran on the whole cell at r²SCAN's structures. Its value is its difference from r²SCAN on 2×2, added to r²SCAN's. Taking that on 2×2 with another shift instead moves the energies and shifts that are given by up to 0.01 eV. Band edges are the bulk crystal's in the same functional, placed in the cell by the potential at its atoms. For the lower density, only each region's lowest site, and any undistorted rival of a distorted one, were relaxed again by r²SCAN in a wider cell, with spin where they had it and values on 3×4. The meshes leave a change of under about 0.03 eV between the densities unresolved. A site has spin only where a moment is given. Nothing has spin–orbit coupling.", "check_against_measurements": "Eight partition energies, of B, P and As between Si or Ge and SiGe and of Be and Zn at junctions on GaAs and InP, were compared with values worked out from measured concentrations, after scaling to the measured alloy where that differed. r²SCAN had the preferred side right in all eight and missed them by 0.05 eV (root mean square), and HSE06 by 0.07 eV, against 0.12 eV for guessing no preference. Arsenic was tested only against Ge, and the values on Si are means over two ordered alloys, of which that with 25% Ge gave P no preference. No measurement tested the segregation energies to the interface itself, the shifts, the offsets, any interstitial, any other dopant or host, or any other sort of junction.", "numerical_checks": "In 13 cases at such junctions, r²SCAN single points in VASP came within 0.02 eV of our DFT code's for one segregation energy each and any shift, and a finer k-mesh moved those by up to 0.02 eV. A longer search found no lower site for that energy. In eight more, with Li, Na, Cu, Br, Tl, Pb, Sc and Cd, r²SCAN in VASP came within 0.03 eV.", "limits": "This is one ordered interface at 0 K, with one dopant atom in each cell. It has no steps, dislocations, vacancies, clusters or second phases, which can dominate a real sample, and nothing tests whether so much of the dopant would dissolve.", "interface": "Calculated figures here are r²SCAN's, unless another method is named. The cell is a coherent (110) superlattice of 27 Å of Si and 28 Å of Si₀.₅Ge₀.₅, in the diamond structure, at r²SCAN's lattice constant of Si (a = 5.444 Å). The Si₀.₅Ge₀.₅ is compressed by 1.9% in the plane. The Si₀.₅Ge₀.₅ is an ordered stand-in for the random alloy, in which every atom has two Ge and two Si neighbours. The atoms and the period were relaxed in r²SCAN from the ideal lattice's sites. No intermixed or stepped interface was tried, and there are no dislocations.", "definitions": "The segregation energy is that of the cell with Cu on the lowest site found at the interface, less that with it on the lowest found in one side's interior, both as an interstitial. It is negative where the dopant prefers the interface, which reaches from about 3.9 Å under the boundary to 3.9 Å over it. The boundary is the height at which Si, below, meets Si₀.₅Ge₀.₅. The energies in sites count from that lowest site at the interface. Every cell is neutral and has one dopant, so in an interior too the dopants form a sheet. Its carriers can pass to the other side, 1 to 2 nm away, so that reference isn't a bulk crystal's at a set Fermi level. The shift is the rise that the dopant gives to the bands of Si₀.₅Ge₀.₅ against those of Si, from the electrostatic potential at each side's deep atoms, followed along its slope to the boundary. Only one of the cell's two interfaces is doped. An offset is the edge of Si₀.₅Ge₀.₅ less that of Si. Cu was also tried in place of Ge or Si, with DFT only where the potential put that near the lowest. Sites that replace different atoms are compared at the chemical potentials that the crystals Si and SiGe set.", "warnings": ["The alloy is one ordered arrangement. In r²SCAN two such alloys on Si departed from a steady trend with Ge by about 0.1 eV in the conduction offset and 0.06 eV in donors' energies, so smaller values needn't have a random alloy's sign."], "dopant_density_in_1e14_per_cm2": 1.19, "segregation_energy_eV": {"from the interior of Si": {"r2SCAN": 0.01, "HSE06": 0.02}, "from the interior of Si₀.₅Ge₀.₅": {"r2SCAN": -0.2, "HSE06": -0.14}}, "band_offset_shift_eV": {"r2SCAN": null, "HSE06": null}, "lowest_site_at_the_interface": {"relaxed_in": "r2SCAN", "place": "the interface", "sort": "as an interstitial", "height_over_the_boundary_A": -2.9, "neighbours": "10 Si at 2.40 to 2.78 Å"}, "partition_energy_eV": {"inside Si₀.₅Ge₀.₅ less inside Si": {"r2SCAN": 0.21, "HSE06": 0.16}}, "band_offsets_eV": {"r2SCAN": {"clean": {"valence": 0.4, "conduction": -0.02}}, "HSE06": {"clean": {"valence": 0.43, "conduction": -0.05}}}, "at_a_lower_density_in_r2SCAN": {"dopant_density_in_1e14_per_cm2": 0.6, "segregation_energy_eV": {"from the interior of Si": 0.01, "from the interior of Si₀.₅Ge₀.₅": -0.19}, "band_offset_shift_eV": null, "neighbours_at_the_interface": "10 Si at 2.40 to 2.78 Å"}, "over_all_sorts_of_site_in_r2SCAN": {"lowest_sort": {"at the interface": "as an interstitial", "inside Si": "as an interstitial", "inside Si₀.₅Ge₀.₅": "in place of Ge"}, "segregation_energy_eV": {"from the interior of Si": 0.01, "from the interior of Si₀.₅Ge₀.₅": -0.17}, "band_offset_shift_eV": null}, "sites": [{"relaxed_in": "r2SCAN", "place": "the interior of Si", "sort": "as an interstitial", "height_over_the_boundary_A": -14.4, "neighbours": "10 Si at 2.42 to 2.74 Å", "counts_as_the_interface": false, "energy_eV": {"r2SCAN": -0.01, "HSE06": -0.02}}, {"relaxed_in": "r2SCAN", "place": "the interface", "sort": "as an interstitial", "height_over_the_boundary_A": -2.9, "neighbours": "10 Si at 2.40 to 2.78 Å", "counts_as_the_interface": true, "energy_eV": {"r2SCAN": 0.0, "HSE06": 0.0}, "band_offset_shift_eV": {"r2SCAN": null, "HSE06": null}}, {"relaxed_in": "r2SCAN", "place": "the interface", "sort": "as an interstitial", "height_over_the_boundary_A": -2.9, "neighbours": "10 Si at 2.42 to 2.76 Å", "counts_as_the_interface": true, "energy_eV": {"r2SCAN": 0.01, "HSE06": 0.01}, "band_offset_shift_eV": {"r2SCAN": null, "HSE06": null}}, {"relaxed_in": "r2SCAN", "place": "the interface", "sort": "as an interstitial", "height_over_the_boundary_A": -1.0, "neighbours": "9 Si at 2.40 to 2.80 Å and 1 Ge at 2.78 Å", "counts_as_the_interface": true, "energy_eV": {"r2SCAN": 0.07}, "band_offset_shift_eV": {"r2SCAN": null}}, {"relaxed_in": "r2SCAN", "place": "the interface", "sort": "as an interstitial", "height_over_the_boundary_A": 0.9, "neighbours": "6 Si at 2.36 to 2.67 Å and 1 Ge at 2.60 Å", "counts_as_the_interface": true, "energy_eV": {"r2SCAN": 0.1}, "band_offset_shift_eV": {"r2SCAN": null}}, {"relaxed_in": "r2SCAN", "place": "the interior of Si₀.₅Ge₀.₅", "sort": "in place of Ge", "height_over_the_boundary_A": 12.8, "neighbours": "2 Si at 2.26 to 2.28 Å and 2 Ge at 2.32 to 2.35 Å", "replaces_atom": 163, "counts_as_the_interface": false, "energy_eV": {"r2SCAN": 0.17}}, {"relaxed_in": "r2SCAN", "place": "the interior of Si₀.₅Ge₀.₅", "sort": "in place of Si", "height_over_the_boundary_A": 12.9, "neighbours": "2 Si at 2.26 to 2.28 Å and 2 Ge at 2.32 to 2.34 Å", "replaces_atom": 161, "counts_as_the_interface": false, "energy_eV": {"r2SCAN": 0.19}}, {"relaxed_in": "r2SCAN", "place": "the interior of Si₀.₅Ge₀.₅", "sort": "as an interstitial", "height_over_the_boundary_A": 12.9, "neighbours": "4 Si at 2.36 to 2.60 Å and 4 Ge at 2.48 to 2.87 Å", "counts_as_the_interface": false, "energy_eV": {"r2SCAN": 0.2, "HSE06": 0.14}}, {"relaxed_in": "r2SCAN", "place": "the interior of Si₀.₅Ge₀.₅", "sort": "as an interstitial", "height_over_the_boundary_A": 14.8, "neighbours": "4 Si at 2.36 to 2.60 Å and 4 Ge at 2.48 to 2.87 Å", "counts_as_the_interface": false, "energy_eV": {"r2SCAN": 0.2}}], "change_in_an_electrons_potential_energy": {"about": "In r²SCAN, with the dopant on that lowest site: the median over the other atoms in slices of 4 Å, against the deep atoms of Si.", "height_over_the_boundary_A": [-25, -21, -17, -13, -10, -6, -2, 2, 6, 10, 14, 18, 22, 26], "eV": [0.04, 0.03, 0.03, 0.01, -0.03, -0.11, -0.15, -0.07, -0.03, -0.01, 0.01, 0.02, 0.03, 0.03]}, "why_null": ["For r²SCAN's shift, HSE06's shift, the lower density's shift, the shift over all sorts of site and a shift in sites: the doped cell has a partly filled band or bent bands, so that the shift depends on where it's read."], "structures": {"about": "Cartesian positions in Å, both relaxed in r²SCAN. The doped one has the lowest site at the interface, and began from PET-MAD's relaxed structure. Atoms count from 1.", "cell": [[9.4299, 0.0, 0.0], [3.1433, 8.8906, 0.0], [0.0, 0.0, 54.6687]], "boundary_z": 26.69, "clean": ["Si -0.005 0.027 0.717", "Si 6.281 4.472 0.716", "Si 7.075 6.684 0.699", "Si 0.789 2.239 0.699", "Si 7.074 -0.026 0.715", "Si 3.931 4.419 0.716", "Si 3.139 2.206 0.699", "Si 9.425 6.651 0.699", "Si 3.927 7.781 2.624", "Si 7.071 3.336 2.623", "Si 6.283 7.784 2.625", "Si 9.427 3.339 2.625", "Si 6.286 1.110 2.623", "Si 3.143 5.555 2.623", "Si 3.930 1.107 2.626", "Si 10.217 5.553 2.626", "Si 3.141 2.226 4.546", "Si 9.428 6.671 4.546", "Si 7.071 6.665 4.545", "Si 0.784 2.220 4.545", "Si 7.072 0.003 4.551", "Si 3.928 4.448 4.551", "Si -0.001 -0.003 4.551", "Si 6.285 4.442 4.551", "Si 3.927 1.112 6.471", "Si 10.214 5.557 6.471", "Si 6.286 7.778 6.470", "Si 9.429 3.333 6.471", "Si 3.928 7.778 6.476", "Si 7.072 3.333 6.476", "Si 6.284 1.112 6.475", "Si 3.141 5.557 6.475", "Si -0.002 0.000 8.399", "Si 6.285 4.446 8.399", "Si 7.071 6.668 8.397", "Si 0.784 2.223 8.398", "Si 7.070 -0.001 8.399", "Si 3.927 4.445 8.399", "Si 3.141 2.222 8.397", "Si 9.428 6.667 8.398", "Si 3.927 7.779 10.324", "Si 7.070 3.335 10.324", "Si 6.284 7.779 10.323", "Si 9.428 3.334 10.323", "Si 6.285 1.111 10.324", "Si 3.142 5.556 10.324", "Si 3.927 1.111 10.323", "Si 10.214 5.556 10.323", "Si 3.141 2.222 12.249", "Si 9.427 6.668 12.248", "Si 7.070 6.668 12.249", "Si 0.783 2.223 12.249", "Si 7.070 0.000 12.249", "Si 3.926 4.445 12.250", "Si -0.002 0.000 12.249", "Si 6.284 4.445 12.250", "Si 3.927 1.112 14.175", "Si 10.213 5.557 14.175", "Si 6.284 7.780 14.175", "Si 9.428 3.334 14.175", "Si 3.927 7.779 14.174", "Si 7.070 3.334 14.174", "Si 6.285 1.111 14.174", "Si 3.141 5.557 14.175", "Si -0.002 0.000 16.099", "Si 6.284 4.445 16.099", "Si 7.070 6.668 16.100", "Si 0.784 2.223 16.100", "Si 7.071 0.000 16.099", "Si 3.927 4.446 16.100", "Si 3.141 2.223 16.100", "Si 9.428 6.668 16.100", "Si 3.928 7.780 18.024", "Si 7.071 3.335 18.024", "Si 6.285 7.779 18.025", "Si 9.429 3.334 18.026", "Si 6.284 1.112 18.024", "Si 3.141 5.557 18.025", "Si 3.927 1.112 18.025", "Si 10.214 5.557 18.026", "Si 3.142 2.222 19.952", "Si 9.428 6.667 19.952", "Si 7.070 6.670 19.952", "Si 0.784 2.225 19.953", "Si 7.071 -0.001 19.948", "Si 3.928 4.444 19.948", "Si -0.002 0.002 19.948", "Si 6.285 4.447 19.947", "Si 3.931 1.111 21.878", "Si 10.218 5.557 21.878", "Si 6.282 7.781 21.878", "Si 9.425 3.336 21.878", "Si 3.924 7.781 21.872", "Si 7.068 3.335 21.872", "Si 6.287 1.111 21.872", "Si 3.145 5.556 21.871", "Si -0.001 0.000 23.800", "Si 6.286 4.444 23.800", "Si 7.075 6.664 23.797", "Si 0.789 2.219 23.797", "Si 7.069 0.002 23.800", "Si 3.926 4.448 23.799", "Si 3.139 2.228 23.797", "Si 9.426 6.672 23.798", "Si 3.951 7.768 25.707", "Si 7.095 3.322 25.707", "Si 6.302 7.777 25.722", "Si 9.446 3.332 25.723", "Si 6.261 1.124 25.707", "Si 3.118 5.570 25.707", "Si 3.910 1.114 25.724", "Si 10.197 5.559 25.725", "Si 3.135 2.179 27.680", "Si 9.421 6.624 27.680", "Si 7.078 6.714 27.679", "Si 0.792 2.268 27.680", "Ge 7.046 -0.019 27.652", "Ge 3.903 4.426 27.652", "Ge 0.027 0.020 27.653", "Ge 6.314 4.465 27.653", "Si 3.910 1.106 29.634", "Si 10.197 5.550 29.634", "Si 6.304 7.786 29.634", "Si 9.448 3.340 29.634", "Ge 3.934 7.807 29.676", "Ge 7.077 3.361 29.676", "Ge 6.281 1.085 29.675", "Ge 3.138 5.530 29.675", "Si -0.010 -0.020 31.660", "Si 6.276 4.426 31.659", "Ge 7.048 6.665 31.608", "Ge 0.762 2.220 31.610", "Si 7.082 0.020 31.659", "Si 3.939 4.466 31.659", "Ge 3.168 2.227 31.609", "Ge 9.454 6.671 31.609", "Si 3.911 7.775 33.597", "Si 7.055 3.330 33.596", "Ge 6.280 7.756 33.635", "Ge 9.424 3.311 33.637", "Si 6.305 1.117 33.596", "Si 3.161 5.562 33.596", "Ge 3.936 1.135 33.636", "Ge 10.222 5.581 33.636", "Si 3.133 2.206 35.616", "Si 9.420 6.652 35.617", "Si 7.083 6.686 35.616", "Si 0.796 2.240 35.617", "Ge 7.048 0.000 35.573", "Ge 3.906 4.445 35.572", "Ge 0.024 0.000 35.573", "Ge 6.311 4.446 35.573", "Si 3.911 1.108 37.553", "Si 10.198 5.553 37.553", "Si 6.305 7.785 37.554", "Si 9.449 3.340 37.554", "Ge 3.936 7.802 37.600", "Ge 7.080 3.358 37.599", "Ge 6.280 1.089 37.600", "Ge 3.137 5.533 37.599", "Si -0.010 -0.015 39.578", "Si 6.277 4.431 39.577", "Ge 7.048 6.670 39.532", "Ge 0.762 2.225 39.533", "Si 7.083 0.016 39.578", "Si 3.940 4.462 39.578", "Ge 3.167 2.223 39.532", "Ge 9.453 6.668 39.531", "Si 3.911 7.776 41.514", "Si 7.054 3.331 41.514", "Ge 6.280 7.758 41.561", "Ge 9.423 3.313 41.561", "Si 6.305 1.116 41.515", "Si 3.162 5.562 41.514", "Ge 3.937 1.135 41.560", "Ge 10.223 5.581 41.559", "Si 3.133 2.208 43.538", "Si 9.419 6.652 43.538", "Si 7.083 6.684 43.539", "Si 0.796 2.239 43.538", "Ge 7.048 0.001 43.494", "Ge 3.905 4.447 43.493", "Ge 0.024 0.000 43.492", "Ge 6.310 4.445 43.492", "Si 3.909 1.107 45.475", "Si 10.197 5.552 45.475", "Si 6.306 7.783 45.476", "Si 9.450 3.338 45.477", "Ge 3.938 7.803 45.519", "Ge 7.081 3.358 45.519", "Ge 6.278 1.091 45.519", "Ge 3.135 5.535 45.519", "Si -0.011 -0.015 47.496", "Si 6.276 4.430 47.496", "Ge 7.049 6.669 47.456", "Ge 0.761 2.224 47.457", "Si 7.082 0.015 47.495", "Si 3.939 4.460 47.495", "Ge 3.167 2.221 47.456", "Ge 9.455 6.666 47.455", "Si 3.907 7.776 49.432", "Si 7.051 3.331 49.432", "Ge 6.276 7.758 49.482", "Ge 9.419 3.314 49.483", "Si 6.309 1.114 49.433", "Si 3.166 5.559 49.433", "Ge 3.941 1.134 49.483", "Ge 10.228 5.580 49.483", "Si 3.131 2.207 51.458", "Si 9.417 6.652 51.458", "Si 7.083 6.683 51.457", "Si 0.797 2.238 51.458", "Ge 7.046 0.003 51.416", "Ge 3.902 4.449 51.417", "Ge 0.027 -0.004 51.415", "Ge 6.313 4.441 51.415", "Si 3.885 1.119 53.412", "Si 10.172 5.564 53.412", "Si 6.331 7.771 53.412", "Si 9.474 3.326 53.412", "Ge 3.956 7.799 53.439", "Ge 7.099 3.354 53.439", "Ge 6.260 1.093 53.438", "Ge 3.116 5.539 53.439"], "doped": ["Si -0.017 0.019 0.688", "Si 6.269 4.464 0.688", "Si 7.063 6.677 0.671", "Si 0.776 2.231 0.671", "Si 7.063 -0.034 0.688", "Si 3.919 4.411 0.688", "Si 3.126 2.199 0.671", "Si 9.413 6.644 0.671", "Si 3.915 7.773 2.595", "Si 7.058 3.328 2.594", "Si 6.270 7.776 2.597", "Si 9.414 3.331 2.597", "Si 6.273 1.102 2.595", "Si 3.130 5.548 2.595", "Si 3.918 1.099 2.597", "Si 10.204 5.545 2.597", "Si 3.129 2.219 4.516", "Si 9.415 6.664 4.515", "Si 7.058 6.657 4.516", "Si 0.772 2.212 4.516", "Si 7.059 -0.005 4.521", "Si 3.915 4.441 4.521", "Si -0.015 -0.010 4.521", "Si 6.272 4.435 4.520", "Si 3.914 1.104 6.440", "Si 10.200 5.550 6.440", "Si 6.272 7.772 6.440", "Si 9.415 3.326 6.440", "Si 3.915 7.771 6.445", "Si 7.058 3.326 6.444", "Si 6.271 1.105 6.444", "Si 3.128 5.550 6.444", "Si -0.016 -0.006 8.367", "Si 6.271 4.439 8.366", "Si 7.057 6.661 8.365", "Si 0.771 2.216 8.365", "Si 7.057 -0.008 8.367", "Si 3.914 4.437 8.367", "Si 3.128 2.215 8.365", "Si 9.414 6.660 8.365", "Si 3.913 7.772 10.290", "Si 7.056 3.326 10.288", "Si 6.270 7.773 10.289", "Si 9.414 3.327 10.289", "Si 6.270 1.104 10.290", "Si 3.127 5.550 10.290", "Si 3.913 1.104 10.289", "Si 10.199 5.549 10.289", "Si 3.126 2.216 12.213", "Si 9.413 6.661 12.213", "Si 7.055 6.660 12.213", "Si 0.769 2.215 12.214", "Si 7.056 -0.008 12.214", "Si 3.912 4.438 12.213", "Si -0.017 -0.007 12.214", "Si 6.269 4.438 12.210", "Si 3.912 1.104 14.137", "Si 10.199 5.549 14.137", "Si 6.269 7.773 14.137", "Si 9.413 3.327 14.138", "Si 3.912 7.772 14.137", "Si 7.056 3.326 14.132", "Si 6.269 1.104 14.138", "Si 3.126 5.550 14.136", "Si -0.017 -0.007 16.062", "Si 6.269 4.440 16.053", "Si 7.057 6.661 16.059", "Si 0.770 2.214 16.062", "Si 7.056 -0.008 16.061", "Si 3.912 4.438 16.058", "Si 3.127 2.217 16.060", "Si 9.412 6.661 16.060", "Si 3.916 7.768 17.982", "Si 7.060 3.322 17.968", "Si 6.272 7.776 17.982", "Si 9.416 3.325 17.988", "Si 6.271 1.102 17.986", "Si 3.123 5.550 17.981", "Si 3.914 1.106 17.986", "Si 10.197 5.549 17.986", "Si 3.130 2.212 19.915", "Si 9.416 6.657 19.915", "Si 7.061 6.677 19.909", "Si 0.773 2.205 19.909", "Si 7.067 -0.015 19.904", "Si 3.898 4.438 19.904", "Si -0.009 -0.015 19.907", "Si 6.251 4.467 19.854", "Si 3.924 1.093 21.832", "Si 10.211 5.539 21.832", "Si 6.271 7.768 21.843", "Si 9.424 3.323 21.832", "Si 3.915 7.767 21.835", "Si 7.032 3.359 21.779", "Si 6.275 1.090 21.825", "Si 3.135 5.545 21.837", "Si 0.000 -0.028 23.772", "Si 6.270 4.441 23.765", "Si 7.052 6.654 23.765", "Si 0.844 2.204 23.771", "Si 7.038 -0.071 23.774", "Si 3.918 4.448 23.767", "Si 3.191 2.214 23.766", "Si 9.397 6.603 23.765", "Si 3.945 7.750 25.685", "Si 7.069 3.329 25.719", "Si 6.293 7.763 25.697", "Si 9.448 3.315 25.709", "Si 6.251 1.099 25.694", "Si 3.110 5.555 25.680", "Si 3.905 1.094 25.708", "Si 10.192 5.539 25.707", "Si 3.127 2.164 27.657", "Si 9.414 6.608 27.656", "Si 7.075 6.718 27.659", "Si 0.786 2.248 27.664", "Ge 7.043 -0.038 27.638", "Ge 3.877 4.415 27.631", "Ge 0.024 0.001 27.634", "Ge 6.288 4.478 27.673", "Si 3.901 1.096 29.613", "Si 10.186 5.538 29.612", "Si 6.298 7.776 29.616", "Si 9.441 3.326 29.615", "Ge 3.928 7.792 29.659", "Ge 7.072 3.345 29.670", "Ge 6.272 1.072 29.657", "Ge 3.125 5.518 29.658", "Si -0.019 -0.031 31.639", "Si 6.266 4.416 31.645", "Ge 7.040 6.654 31.591", "Ge 0.753 2.207 31.591", "Si 7.074 0.009 31.641", "Si 3.930 4.455 31.641", "Ge 3.160 2.216 31.590", "Ge 9.446 6.660 31.590", "Si 3.901 7.765 33.577", "Si 7.045 3.319 33.580", "Ge 6.270 7.747 33.616", "Ge 9.413 3.301 33.616", "Si 6.296 1.105 33.577", "Si 3.153 5.552 33.577", "Ge 3.928 1.124 33.616", "Ge 10.214 5.569 33.616", "Si 3.123 2.196 35.595", "Si 9.410 6.641 35.595", "Si 7.073 6.676 35.596", "Si 0.787 2.230 35.596", "Ge 7.039 -0.011 35.554", "Ge 3.896 4.434 35.553", "Ge 0.015 -0.008 35.553", "Ge 6.301 4.437 35.556", "Si 3.900 1.098 37.533", "Si 10.186 5.543 37.533", "Si 6.296 7.774 37.533", "Si 9.439 3.329 37.533", "Ge 3.928 7.792 37.578", "Ge 7.071 3.347 37.580", "Ge 6.268 1.079 37.578", "Ge 3.125 5.525 37.578", "Si -0.021 -0.026 39.555", "Si 6.266 4.420 39.556", "Ge 7.038 6.658 39.511", "Ge 0.752 2.213 39.512", "Si 7.072 0.007 39.556", "Si 3.929 4.453 39.556", "Ge 3.157 2.214 39.511", "Ge 9.443 6.659 39.511", "Si 3.899 7.766 41.492", "Si 7.042 3.321 41.493", "Ge 6.267 7.748 41.537", "Ge 9.410 3.303 41.537", "Si 6.295 1.106 41.492", "Si 3.152 5.552 41.492", "Ge 3.927 1.125 41.537", "Ge 10.213 5.570 41.537", "Si 3.122 2.197 43.515", "Si 9.408 6.642 43.514", "Si 7.071 6.676 43.515", "Si 0.785 2.230 43.515", "Ge 7.037 -0.009 43.470", "Ge 3.894 4.436 43.470", "Ge 0.013 -0.008 43.470", "Ge 6.299 4.437 43.470", "Si 3.897 1.099 45.452", "Si 10.184 5.544 45.452", "Si 6.295 7.774 45.452", "Si 9.438 3.329 45.452", "Ge 3.927 7.793 45.495", "Ge 7.070 3.347 45.495", "Ge 6.266 1.081 45.494", "Ge 3.122 5.526 45.494", "Si -0.023 -0.024 47.470", "Si 6.264 4.421 47.470", "Ge 7.036 6.660 47.432", "Ge 0.750 2.215 47.432", "Si 7.071 0.007 47.470", "Si 3.928 4.453 47.470", "Ge 3.155 2.214 47.432", "Ge 9.442 6.659 47.432", "Si 3.894 7.768 49.407", "Si 7.037 3.323 49.407", "Ge 6.262 7.750 49.457", "Ge 9.406 3.304 49.457", "Si 6.297 1.106 49.407", "Si 3.154 5.551 49.407", "Ge 3.929 1.124 49.457", "Ge 10.215 5.570 49.457", "Si 3.119 2.199 51.431", "Si 9.405 6.644 51.431", "Si 7.072 6.676 51.431", "Si 0.785 2.230 51.431", "Ge 7.033 -0.005 51.390", "Ge 3.890 4.440 51.390", "Ge 0.014 -0.011 51.390", "Ge 6.301 4.434 51.390", "Si 3.872 1.111 53.385", "Si 10.158 5.556 53.385", "Si 6.318 7.764 53.385", "Si 9.461 3.319 53.385", "Ge 3.943 7.790 53.412", "Ge 7.087 3.345 53.412", "Ge 6.246 1.085 53.412", "Ge 3.103 5.530 53.412", "Cu 7.866 2.196 23.710"]}, "run_times": ["r²SCAN relaxation in our DFT code, 44 runs (224 to 225 atoms): 163 to 922 s each on 16 vCPUs (AMD EPYC, Intel Xeon).", "search of the dopant's sites with the learned potential PET-MAD (224 atoms): 715 s on 16 vCPUs (AMD EPYC).", "r²SCAN single point in our DFT code, 12 runs (2 to 225 atoms): 4 to 118 s each on 16 vCPUs (AMD EPYC, Intel Xeon).", "r²SCAN relaxation in our DFT code, 10 runs (225 to 449 atoms): 225 to 868 s each on 32 vCPUs (AMD EPYC).", "r²SCAN single point in our DFT code, 21 runs (224 to 449 atoms): 171 to 663 s each on 32 vCPUs (AMD EPYC).", "HSE06 single point in our DFT code, 10 runs (224 to 225 atoms): 135 to 252 s each on 32 vCPUs (AMD EPYC).", "r²SCAN band edges of a bulk crystal in our DFT code, 4 runs (2 to 8 atoms): 4 to 18 s each on 16 vCPUs (AMD EPYC).", "HSE06 band edges of a bulk crystal in our DFT code, 2 runs (2 to 8 atoms): 6 to 24 s each on 16 vCPUs (AMD EPYC)."]}